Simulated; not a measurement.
{"formula": "Sr2YTaO6", "space_group": "P2_1/c", "property": "relaxed structure and ground state", "method": {"name": "r²SCAN+D3", "program": "dft", "in_general": "The crystal is relaxed with density functional theory in a plane-wave PAW code, using r²SCAN+D3, with spin. That is r²SCAN, a meta-GGA functional, with the D3(BJ) correction for dispersion forces. DFT starts from a learned potential's guess (PET-MAD or PET-OMat) where that lies near the starting structure, and from the starting structure too where the guess goes far. A few collinear magnetic orders are tried wherever a moment survives, and the relaxation keeps the starting symmetry unless such an order lowers it. All this is at 0 K, for perfectly ordered crystals, without zero-point energy, spin–orbit coupling or a Hubbard U. D3 adds an attraction between pairs of atoms, whose strength goes by their elements and their numbers of neighbours. It is used with Becke–Johnson damping and without its three-body term. D4 has one, but its pair terms differ too, since they depend on charges and have other fitted numbers. In the binding between layers, chains or molecules, that difference outweighed the triples in about half of 38 crystals that we compared. For some elements the pairs' strength can change abruptly with the number of neighbours, which put steps of up to 75 meV per atom in the energies of their measured crystals as we scaled the cells. Such steps turned up with Cr, Mn, Fe, Co, Ni, Ge, Mo, Tc, Ru, Pd, In, Sn, W, Re, Tl and Pb, though seldom with some of them."}, "structure": {"cell": {"a": 5.79, "b": 5.867, "c": 10.042, "beta": 125.03}, "sites": [["Sr", "4e", 0.2579, 0.0366, 0.7496], ["Y", "2a", 0, 0, 0], ["Ta", "2d", 0.5, 0, 0.5], ["O", "4e", 0.1841, 0.024, 0.2654], ["O", "4e", 0.2668, 0.6965, 0.0412], ["O", "4e", 0.3512, 0.225, 0.0449]], "relaxed_in": "r²SCAN+D3", "starting_structure": "a measured one from the Crystallography Open Database", "before_relaxation": {"space_group": "P2_1/c", "cell": {"a": 5.812, "b": 5.859, "c": 10.075, "beta": 125.08}, "sites": [["Sr", "4e", 0.2557, 0.0295, 0.7497], ["Y", "2a", 0, 0, 0], ["Ta", "2d", 0.5, 0, 0.5], ["O", "4e", 0.1883, 0.0196, 0.2635], ["O", "4e", 0.2658, 0.6984, 0.0384], ["O", "4e", 0.3441, 0.2259, 0.041]]}}, "values": {"volume_Å3_per_atom": 13.97, "density_g_per_cm3": 6.43, "formation_energy_eV_per_atom": -3.517, "band_gap_eV": 4.45, "least_direct_gap_eV": 4.49, "magnetic_order": "none"}, "measured": ["Measured at 293 K: a = 5.812 Å, b = 5.859 Å, c = 10.075 Å and β = 125.08° (Howard et al., Acta Crystallographica B, 2005; COD 2100266). The relaxed volume is 0.5% smaller. In the measured cell, the relaxed fractional coordinates put every atom within 0.05 Å of its measured place."], "notes_on_the_results": {"notes": ["Relaxed Sr₂YTaO₆: space group P2_1/c, 20 atoms in the primitive cell, 13.97 Å³ per atom, 6.43 g/cm³", "Neighbours: Sr has 8 O at 2.50 to 2.91 Å [2 more O at 3.33 to 3.34 Å]. Y has 6 O (2 at 2.23 and 4 at 2.24 Å) [YO₆ octahedron]. Ta has 6 O (4 at 1.99 and 2 at 2.00 Å) [TaO₆ octahedron]. O1 has 1 Ta at 1.99 Å, 1 Y at 2.24 Å and 2 Sr at 2.50 and 2.63 Å. O2 has 1 Ta at 1.99 Å, 1 Y at 2.23 Å and 3 Sr (1 at 2.53, 1 at 2.79 and 1 at 2.91 Å). O3 has 1 Ta at 2.00 Å, 1 Y at 2.24 Å and 3 Sr (1 at 2.52, 1 at 2.78 and 1 at 2.91 Å). The shortest Sr–Y distance is 3.41 Å and Sr–Ta 3.41 Å.", "Formation energy: −3.517 eV per atom, from fcc Sr (space group Fm-3m, ferromagnetic in r²SCAN+D3, unlike the real metal; the moments lower it by about 8 meV per atom), hcp Y (space group P6_3/mmc, ferromagnetic in r²SCAN+D3, unlike the real metal; the moments lower it by about 40 meV per atom), bcc Ta (space group Im-3m) and O₂ molecules.", "Magnetism: no moments survive from a start with parallel spins.", "Band gap (r²SCAN+D3): 4.45 eV, indirect, from a point near k = (0.17, 0, 0) to Γ. At their nearest, the two edges' k-points lie 0.22 Å⁻¹ apart. The least direct gap is 4.49 eV, at Γ. Here k is in the reciprocal axes of the conventional cell."]}, "run_times": {"this_calculation": ["r²SCAN+D3 single point (20 atoms, 36 k-points, spin-polarised): 23 s on 4 vCPUs (Intel Xeon).", "r²SCAN+D3 single point (20 atoms, 150 k-points): 7 s on 16 vCPUs (AMD EPYC).", "r²SCAN+D3 relaxation (20 atoms, 36 k-points, 5 steps): 5 s on 16 vCPUs (AMD EPYC).", "r²SCAN+D3 single point with band energies, 2 runs (20 atoms, 36 k-points): 7 s (bands at 55 k-points) and 9 s (bands at 96 k-points) on 16 vCPUs (AMD EPYC).", "r²SCAN+D3 single point with band energies (20 atoms, 36 k-points, bands at 10 k-points): 14 s on 4 vCPUs (Intel Xeon).", "s-dftd3, D3 dispersion energies at several volumes (20 atoms): 1 s on 4 vCPUs (AMD EPYC).", "Together these used 10 vCPU-minutes."]}}